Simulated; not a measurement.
{"formula": "ZrMo2O8", "space_group": "P-31c", "property": "band gap under pressure", "method": {"name": "r²SCAN+rVV10, from cells of slightly less and more volume with the shape and atoms relaxed, at 0 K", "program": "dft", "known_error": "In our tests of r²SCAN on nine mostly stiff crystals without moments, the gap's dE/d ln V was on average 1.0 eV from the measured one and its dE/dP 7 meV per GPa, though a soft crystal's error per GPa can be many times that."}, "notes": ["Its molecules, chains or layers are only weakly bound to one another, so the modulus, and any slope per GPa, is rough.", "The remaining notes are on the crystal's structure and ground state.", "A real form can lie above another if it is made at high pressure or temperature. DFT can also misrank two forms, as r²SCAN puts rutile above anatase, and hcp Co above bcc.", "In a wide-gap oxide of Ti, V, Nb, Ta, Mo or W, the gap in r²SCAN+rVV10 is typically 0 to 15% below the measured edge of absorption, by our tests."], "caution": "Some of these results are doubtful; see the notes after them.", "values": {"gap_slope_with_pressure_meV_per_GPa": -7.5, "gap_slope_with_log_volume_eV": 0.21, "least_direct_gap_slope_with_log_volume_eV": -0.16, "hydrostatic_bulk_modulus_GPa": 27.4}, "measured": ["Measured: bulk modulus 17 GPa (α)."], "structure": {"cell": {"a": 10.121, "c": 11.394}, "sites": [["Zr", "2b", 0, 0, 0], ["Zr", "4f", "1/3", "2/3", 0.03], ["Mo", "12i", 0.0168, 0.343, 0.6534], ["O", "12i", 0.0049, 0.1699, 0.1054], ["O", "12i", 0.052, 0.3647, 0.8007], ["O", "12i", 0.1623, 0.4956, 0.1314], ["O", "12i", 0.1611, 0.5001, 0.5723]], "relaxed_in": "r²SCAN+rVV10", "starting_structure": "a calculated one from the Materials Project"}, "ground_state": {"method": "r²SCAN+rVV10", "program": "dft", "energy_above_hull_meV_per_atom": 29, "band_gap_eV": 3.49, "magnetic_order": "none"}, "notes_on_the_results": {"notes": ["With 2% less and more volume (steps of 0.02 in ln V), and the shape and atoms relaxed, the pressure changes by +0.61 and −0.48 GPa, which is a bulk modulus of 27.4 GPa. Each 1% of volume changes a by 0.06% and c by 0.87%.", "The r²SCAN+rVV10 gap changes by −2 meV when squeezed and by +7 meV when stretched, so dE/d ln V is 0.21 eV and dE/dP is −7.5 meV per GPa. The two sides differ, so that slope is rough.", "The least direct gap changes by +6 meV when squeezed and by −1 meV when stretched, so its dE/d ln V is −0.16 eV and its dE/dP is 5.8 meV per GPa. The two sides differ, so that slope is rough.", "A slope of under 1 eV in the volume is within the method's error, so even its sign is unsure.", "The remaining notes are on the crystal's structure and ground state.", "The crystal lies 29 meV per atom above another structure of this formula, a measured one (COD 1540280) in space group C2/c."]}, "run_times": {"this_property": ["r²SCAN+rVV10 relaxation in a fixed cell, 5 runs (66 atoms, 4×4×4 k-mesh): from 26 s (1 step) to 94 s (6 steps) on 16 vCPUs (AMD EPYC), summing to 5.0 min.", "r²SCAN+rVV10 single point with band energies, 3 runs (66 atoms, 12 k-points, bands at 26 k-points): 28 to 30 s each on 16 vCPUs (AMD EPYC), summing to 87 s.", "Together these used 1.7 vCPU-hours."]}}